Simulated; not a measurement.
{"formula": "AuSeO3", "space_group": "P-1", "property": "electric field gradients and quadrupole couplings", "method": {"name": "r²SCAN+rVV10", "program": "dft", "known_error": "These runs use's own PAW data, which differ from the ground state's."}, "notes": ["The gradients are for atoms at rest. Vzz is the tensor's principal value of largest size. A coupling is the size of eQVzz/h, for the isotope's tabulated quadrupole moment Q (Stone, IAEA, INDC(NDS)-0833, 2021). A site's number counts its element's sites in the structure's order.", "Spin–orbit coupling is left out, which can move the gradients at and beside Au. In our tests it moved some heavy elements' by next to nothing, and Bi's in Bi₂Se₃ by over half.", "The remaining notes are on the crystal's structure and ground state.", "In our tests on compounds of Rh, Ir, Pd, Pt or Au with oxygen or a halogen, the gap in r²SCAN+rVV10 was typically 30 to 50% narrower than HSE06's, which may itself be too wide.", "With spin–orbit coupling a gap in r²SCAN+rVV10 is usually too narrow, so it needn't be nearer the real one than the gap without."], "caution": "Some of these results are doubtful; see the notes after them.", "values": {"sites": {"Au1": {"Vzz_1e21_V_per_m2": 6.29, "asymmetry": 0.89, "Vzz_axis": "at 77° to its shortest bond (to O)", "isotope": "197Au", "quadrupole_coupling_size_MHz": 83.2, "highest_NQR_line_MHz": 46.8}, "Au2": {"Vzz_1e21_V_per_m2": -39.0, "asymmetry": 0.51, "Vzz_axis": "towards a neighbouring O", "isotope": "197Au", "quadrupole_coupling_size_MHz": 516, "highest_NQR_line_MHz": 269}, "Se": {"Vzz_1e21_V_per_m2": -36.6, "asymmetry": 0.1}, "O1": {"Vzz_1e21_V_per_m2": 15.1, "asymmetry": 0.79, "isotope": "17O", "quadrupole_coupling_size_MHz": 9.32, "highest_NQR_line_MHz": 2.55}, "O2": {"Vzz_1e21_V_per_m2": 14.4, "asymmetry": 0.55, "isotope": "17O", "quadrupole_coupling_size_MHz": 8.93, "highest_NQR_line_MHz": 2.54}, "O3": {"Vzz_1e21_V_per_m2": -14.7, "asymmetry": 0.89, "isotope": "17O", "quadrupole_coupling_size_MHz": 9.09, "highest_NQR_line_MHz": 2.45}}}, "structure": {"cell": {"a": 4.481, "b": 4.754, "c": 7.35, "alpha": 80.81, "beta": 79.92, "gamma": 87.64}, "sites": [["Au", "1a", 0, 0, 0], ["Au", "1b", 0, 0, 0.5], ["Se", "2i", 0.4573, 0.6063, 0.2477], ["O", "2i", 0.1781, 0.6284, 0.1081], ["O", "2i", 0.265, 0.663, 0.4571], ["O", "2i", 0.3893, 0.0554, 0.8208]], "relaxed_in": "r²SCAN+rVV10", "starting_structure": "a calculated one from the Alexandria database"}, "ground_state": {"method": "r²SCAN+rVV10", "program": "dft", "energy_above_hull_meV_per_atom": 33, "magnetic_order": "none"}, "notes_on_the_results": {"notes": ["By Löwdin's projections in the DFT code, Au1's d orbitals hold 8.99 electrons, and dxy + dx²−y² − (dxz + dyz)/2 − dz² is −0.44, with z along the axis of Vzz; Au2's d orbitals hold 9.55 electrons, and dxy + dx²−y² − (dxz + dyz)/2 − dz² is +0.40, with z along the axis of Vzz. These counts move charge from anions to cations, so they compare only between sites with like neighbours, and to about 0.03 electron. A positive imbalance makes Vzz more positive, but uneven p orbitals, which aren't counted, often outweigh it.", "The gradient at Au1 and Au2 is less sure than the known error says. Those of linear gold(I) were 11 to 38% too small, and those of square-planar gold(III) up to 1.9 mm/s off, most of all where the measured one is near zero.", "Where the asymmetry is near 1, Vzz's sign and axis say little.", "The remaining notes are on the crystal's structure and ground state.", "The crystal's relaxation moved far from the starting structure.", "Learned potentials relaxed some other structures of this formula and put them higher, and DFT didn't calculate them, so one may still be lower."]}, "run_times": {"this_property": ["r²SCAN+rVV10 single point with electric field gradients (10 atoms, 280 k-points): 50 s on 4 vCPUs (Intel Xeon).", "r²SCAN+rVV10 single point (10 atoms, 280 k-points): 14 s on 16 vCPUs (AMD EPYC).", "Together these used 7.1 vCPU-minutes."]}}